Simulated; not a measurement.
{"material": "amorphous SiO₂/largely crystalline HfO₂ with an oxide layer of Ce", "family": "dipole layers between amorphous silica and largely crystalline hafnia", "design": {"dopant": "Ce", "codopant": null, "share": 50}, "added_cations_1e14_per_cm2": {"Ce": 7.26}, "method": "Learned potentials made this structure. NEP89 quenched the two films, and PET-MAD relaxed them, and then, with every mass set to 25 u, melted the middle of the stack at 5000 K, held it at 3200 K for 4.5 ps, cooled it to 1400 K in 9 ps and then to 100 K, and relaxed it. r²SCAN at 500 eV (PAW, Γ point, dipole correction) then relaxed it for up to 12 steps, towards 0.12 eV/Å. Atoms tagged 0 stayed where the potentials put them, and those tagged 2 moved as one body. The undoped stacks' and crystalline oxides' values were calculated beforehand in the DFT code, with the same PAW files. A threshold shift is the vacuum step of a blank, which is the same stack with a layer of HfO₂, less this stack's.", "check_against_measurements": "This method missed its check: for six elements, differences between mean shifts were 0.32 V off, where 0.25 was allowed and predicting no change gives 0.44. That supports a large change's direction, and not its size. The other quantities are unchecked. No measured shift was compared for Ce.", "limits": "There is no silicon channel, gate metal or fixed charge, and the layer was put at the interface by hand. The potentials have no explicit long-range electrostatics. PET-MAD's energies favour large dipoles more than r²SCAN's do, so it probably exaggerates differences between layers. The slab's free faces can set its gap. The melt's height is fixed by an assumed volume for each oxide, which the added thickness mostly repeats.", "note": "This is one small glass. Its step scatters from glass to glass by 0.6 to 1.2 V, depending on the layer, so only the mean of many is a prediction. A state's shares are as the DFT code divides it among the atoms, and another division would give other shares.", "zero_of_the_shifts": "The blank only adds HfO₂ to HfO₂, which should shift nothing, yet its vacuum step lies 0.26 ± 0.05 V from that of the stack with no layer, for an unknown cause. So the zero of these shifts is unsure by about that much, and those from the blank were mostly more negative than the measured ones.", "threshold_shift_of_all_cells_V": {"mean": -0.481, "standard_error": 0.057, "cells": 124, "mean_from_the_stack_with_no_layer": -0.22}, "r2SCAN": {"vacuum_step_hafnia_less_silica_eV": -0.684, "slab_gap_eV": 0.992, "highest_filled_state_shares": {"Si": 0.0, "O": 0.95, "Hf": 0.04, "Ce": 0.0}, "lowest_empty_state_shares": {"Si": 0.0, "O": 0.04, "Hf": 0.0, "Ce": 0.96}, "threshold_shift_V": -1.399, "largest_force_left_eV_per_angstrom": 0.114, "dopants": {"Ce": {"effective_coordination_number": 4.9, "oxygen_bond_angstrom": 2.218, "share_of_its_oxygens_on_Si": 0.35, "share_of_its_oxygens_on_Hf": 0.65}}, "Si_O_Si_bridges": 40, "oxygens_on_one_Si": 16, "O_O_bonds": 0}, "structure_from_the_learned_potentials": {"cell_angstrom": [10.5, 10.5, 30.0], "elements": "Si Si Si O O Si O Si O O O O O Si O Si O Si O O O Si O O Si O O O O O Si Si Si O Si Si O Si O O O O Si O Si O O O O O Si Si O O O Si Si O O O Si O O Si O O O O O O O O Hf O O O Hf O O O O O O O O O O O Hf Hf O O O O Hf O Hf Hf Hf Hf Hf O O O O Hf O Hf O Hf Hf O O O O Hf O O Hf O Hf Hf Hf O O Hf Hf O Hf Hf O O O O Hf O O O O O O O O O Ce O Ce O Ce O O Ce O O O O Ce O Ce O O Ce O O Ce O O O", "tags": "100000100111101010100010000011111100110000011010001111111110111101101000122212212212222111111221112121211212122211211122211221112212212111221221111111111111111111111111", "positions_angstrom": [[9.282, 3.175, 13.786], [4.351, 6.326, 9.02], [2.448, 8.462, 8.171], [2.838, 4.144, 6.331], [7.627, 9.33, 5.473], [5.653, 1.527, 7.92], [5.142, 0.762, 9.236], [7.677, 0.293, 6.167], [6.146, 0.677, 6.601], [9.866, 3.767, 10.307], [8.787, 8.05, 12.337], [3.938, 6.251, 10.561], [9.659, 8.005, 17.15], [7.079, 5.138, 6.273], [9.493, 10.157, 14.814], [1.261, 4.443, 6.58], [3.133, 2.042, 12.36], [0.442, 7.311, 6.521], [4.028, 9.751, 11.117], [1.574, 8.473, 6.787], [0.241, 3.421, 5.779], [9.214, 2.897, 6.096], [8.511, 10.497, 12.134], [8.537, 1.519, 5.436], [8.112, 7.9, 6.103], [5.745, 7.101, 8.861], [7.882, 7.853, 7.724], [10.353, 6.924, 7.972], [1.945, 3.834, 10.584], [0.642, 1.806, 11.562], [0.09, 7.513, 9.469], [9.677, 2.311, 11.048], [8.52, 9.124, 11.143], [0.374, 6.108, 10.32], [7.291, 6.694, 8.713], [4.309, 4.074, 7.009], [8.012, 3.376, 14.723], [9.85, 0.966, 15.693], [3.362, 9.729, 8.519], [4.557, 2.524, 7.321], [8.149, 4.062, 5.711], [8.451, 0.153, 7.585], [8.473, 1.536, 8.454], [9.545, 8.672, 9.988], [3.779, 0.117, 9.778], [7.405, 5.312, 7.865], [1.459, 8.362, 9.453], [3.285, 7.091, 8.085], [7.002, 2.208, 8.523], [9.685, 7.836, 5.669], [3.414, 9.198, 12.544], [2.127, 2.282, 11.081], [8.024, 6.464, 10.13], [6.387, 4.918, 16.591], [8.572, 6.829, 14.525], [6.801, 10.479, 12.15], [4.446, 2.538, 15.706], [9.076, 1.302, 9.934], [4.762, 2.905, 14.118], [4.376, 4.826, 8.444], [4.762, 2.441, 12.562], [9.967, 4.556, 13.313], [8.981, 4.687, 17.098], [0.696, 4.566, 9.788], [0.984, 4.418, 8.2], [2.68, 1.31, 9.93], [3.979, 10.081, 13.823], [9.368, 2.627, 7.694], [6.548, 9.697, 13.548], [7.318, 6.586, 5.538], [1.026, 5.926, 5.943], [5.529, 4.662, 6.083], [1.453, 9.925, 20.499], [3.883, 6.441, 22.741], [6.37, 1.195, 24.5], [3.883, 9.94, 22.743], [6.57, 2.994, 20.414], [6.412, 6.441, 22.543], [1.165, 6.437, 22.564], [5.288, 4.69, 20.848], [6.369, 4.692, 24.498], [3.57, 1.187, 24.561], [5.229, 1.187, 20.905], [8.81, 8.189, 24.564], [1.124, 4.688, 24.52], [6.37, 8.197, 24.493], [9.139, 2.934, 22.749], [3.85, 3.83, 16.438], [6.645, 9.927, 20.402], [4.019, 8.245, 19.077], [5.24, 8.233, 20.827], [10.464, 6.408, 19.085], [0.06, 1.146, 20.86], [6.412, 9.948, 22.539], [2.422, 6.438, 24.144], [7.72, 1.223, 20.583], [1.459, 6.473, 20.404], [9.278, 4.707, 19.192], [10.257, 1.186, 23.044], [9.222, 8.147, 19.298], [7.663, 9.939, 24.128], [0.028, 8.212, 20.936], [1.166, 9.939, 22.563], [7.0, 8.595, 15.87], [2.719, 9.977, 18.794], [2.421, 2.936, 24.143], [7.74, 8.148, 20.721], [10.254, 4.686, 23.046], [10.296, 2.096, 14.536], [7.662, 6.439, 24.13], [2.421, 9.938, 24.144], [9.139, 9.937, 22.747], [1.858, 9.68, 12.58], [2.693, 2.726, 18.784], [6.414, 2.937, 22.541], [1.414, 2.973, 20.41], [5.859, 1.9, 16.265], [5.291, 10.048, 18.844], [7.662, 2.935, 24.13], [3.57, 8.188, 24.56], [5.001, 4.69, 23.024], [7.446, 3.236, 16.653], [6.542, 6.418, 20.414], [1.167, 2.932, 22.562], [3.885, 2.939, 22.745], [8.232, 8.788, 14.252], [3.941, 1.179, 19.302], [4.106, 8.617, 16.893], [5.0, 8.192, 23.022], [5.002, 1.19, 23.024], [6.908, 9.422, 10.843], [1.126, 8.19, 24.521], [8.808, 4.685, 24.562], [5.233, 2.816, 18.889], [10.255, 8.188, 23.046], [0.065, 4.655, 20.933], [2.567, 1.172, 20.772], [8.046, 9.821, 18.865], [1.126, 1.19, 24.521], [8.812, 1.185, 24.562], [7.85, 3.018, 18.71], [9.14, 6.438, 22.752], [3.569, 4.69, 24.559], [1.788, 8.952, 15.22], [4.524, 5.715, 12.473], [2.546, 6.865, 18.506], [8.543, 5.819, 12.23], [2.536, 4.757, 20.304], [9.25, 1.158, 19.007], [0.719, 0.552, 16.438], [5.216, 6.547, 18.846], [1.911, 0.379, 14.343], [10.486, 3.029, 18.965], [4.981, 3.741, 11.672], [8.734, 2.586, 12.329], [2.598, 8.201, 20.662], [7.84, 6.468, 16.548], [3.766, 7.664, 12.862], [5.211, 9.878, 15.875], [5.851, 1.287, 12.132], [0.148, 9.724, 18.923], [3.931, 4.626, 18.506], [8.72, 1.488, 16.688], [7.796, 4.704, 20.592], [1.2, 8.7, 17.112], [7.94, 6.512, 18.81], [3.481, 1.21, 15.783], [6.528, 6.009, 12.707]]}, "structure_after_r2SCAN": {"cell_angstrom": [10.5, 10.5, 30.0], "elements": "Si Si Si O O Si O Si O O O O O Si O Si O Si O O O Si O O Si O O O O O Si Si Si O Si Si O Si O O O O Si O Si O O O O O Si Si O O O Si Si O O O Si O O Si O O O O O O O O Hf O O O Hf O O O O O O O O O O O Hf Hf O O O O Hf O Hf Hf Hf Hf Hf O O O O Hf O Hf O Hf Hf O O O O Hf O O Hf O Hf Hf Hf O O Hf Hf O Hf Hf O O O O Hf O O O O O O O O O Ce O Ce O Ce O O Ce O O O O Ce O Ce O O Ce O O Ce O O O", "tags": "100000100111101010100010000011111100110000011010001111111110111101101000122212212212222111111221112121211212122211211122211221112212212111221221111111111111111111111111", "positions_angstrom": [[9.271, 3.178, 13.796], [4.351, 6.326, 9.02], [2.448, 8.462, 8.171], [2.838, 4.144, 6.331], [7.627, 9.33, 5.473], [5.653, 1.527, 7.92], [5.14, 0.769, 9.241], [7.677, 0.293, 6.167], [6.146, 0.677, 6.601], [9.871, 3.767, 10.305], [8.75, 8.051, 12.326], [3.887, 6.275, 10.545], [9.633, 8.011, 17.114], [7.079, 5.138, 6.273], [9.431, 10.177, 14.793], [1.261, 4.443, 6.58], [3.132, 2.034, 12.336], [0.442, 7.311, 6.521], [4.029, 9.741, 11.107], [1.574, 8.473, 6.787], [0.241, 3.421, 5.779], [9.214, 2.897, 6.096], [8.486, 10.501, 12.078], [8.537, 1.519, 5.436], [8.112, 7.9, 6.103], [5.745, 7.101, 8.861], [7.882, 7.853, 7.724], [10.353, 6.924, 7.972], [1.946, 3.828, 10.584], [0.638, 1.805, 11.566], [0.093, 7.507, 9.471], [9.676, 2.319, 11.05], [8.492, 9.108, 11.117], [0.392, 6.105, 10.314], [7.291, 6.694, 8.713], [4.309, 4.074, 7.009], [7.988, 3.397, 14.712], [9.822, 0.963, 15.688], [3.362, 9.729, 8.519], [4.557, 2.524, 7.321], [8.149, 4.062, 5.711], [8.451, 0.153, 7.585], [8.473, 1.536, 8.454], [9.545, 8.666, 9.987], [3.777, 0.116, 9.771], [7.405, 5.312, 7.865], [1.459, 8.359, 9.451], [3.285, 7.091, 8.085], [7.002, 2.208, 8.523], [9.685, 7.836, 5.669], [3.391, 9.191, 12.518], [2.119, 2.271, 11.068], [8.018, 6.48, 10.136], [6.371, 4.914, 16.63], [8.528, 6.806, 14.469], [6.786, 10.472, 12.111], [4.436, 2.516, 15.683], [9.076, 1.315, 9.932], [4.752, 2.878, 14.094], [4.376, 4.826, 8.444], [4.754, 2.432, 12.539], [9.959, 4.559, 13.316], [8.968, 4.682, 17.081], [0.698, 4.565, 9.786], [0.984, 4.418, 8.2], [2.662, 1.294, 9.918], [3.956, 10.068, 13.794], [9.368, 2.627, 7.694], [6.536, 9.706, 13.522], [7.318, 6.586, 5.538], [1.026, 5.926, 5.943], [5.529, 4.662, 6.083], [1.444, 9.938, 20.495], [3.881, 6.45, 22.731], [6.368, 1.204, 24.49], [3.881, 9.95, 22.733], [6.562, 2.998, 20.407], [6.411, 6.451, 22.533], [1.164, 6.446, 22.554], [5.275, 4.692, 20.815], [6.367, 4.702, 24.488], [3.569, 1.197, 24.551], [5.228, 1.193, 20.884], [8.808, 8.198, 24.554], [1.123, 4.697, 24.51], [6.368, 8.207, 24.483], [9.138, 2.944, 22.739], [3.827, 3.797, 16.411], [6.634, 9.935, 20.395], [4.011, 8.263, 19.081], [5.235, 8.248, 20.809], [10.445, 6.42, 19.056], [0.062, 1.151, 20.833], [6.41, 9.958, 22.529], [2.42, 6.448, 24.134], [7.717, 1.228, 20.568], [1.431, 6.496, 20.397], [9.268, 4.708, 19.193], [10.255, 1.195, 23.034], [9.195, 8.15, 19.306], [7.661, 9.949, 24.118], [0.019, 8.218, 20.92], [1.165, 9.949, 22.553], [6.961, 8.578, 15.827], [2.7, 9.99, 18.773], [2.42, 2.946, 24.134], [7.734, 8.151, 20.729], [10.252, 4.695, 23.036], [10.279, 2.097, 14.542], [7.661, 6.448, 24.121], [2.42, 9.948, 24.134], [9.137, 9.946, 22.737], [1.838, 9.669, 12.54], [2.685, 2.728, 18.783], [6.412, 2.947, 22.531], [1.404, 2.983, 20.399], [5.852, 1.887, 16.234], [5.271, 10.053, 18.825], [7.66, 2.945, 24.12], [3.568, 8.198, 24.55], [4.999, 4.7, 23.014], [7.429, 3.245, 16.668], [6.523, 6.42, 20.412], [1.165, 2.942, 22.552], [3.883, 2.949, 22.735], [8.2, 8.774, 14.241], [3.931, 1.186, 19.297], [4.085, 8.622, 16.872], [4.998, 8.202, 23.012], [5.0, 1.2, 23.014], [6.878, 9.394, 10.821], [1.124, 8.199, 24.511], [8.807, 4.695, 24.552], [5.232, 2.815, 18.863], [10.254, 8.198, 23.036], [0.062, 4.674, 20.912], [2.568, 1.176, 20.767], [8.022, 9.814, 18.86], [1.124, 1.199, 24.511], [8.81, 1.194, 24.552], [7.847, 3.027, 18.709], [9.138, 6.447, 22.742], [3.567, 4.699, 24.549], [1.738, 8.941, 15.193], [4.433, 5.693, 12.452], [2.49, 6.949, 18.477], [8.483, 5.826, 12.297], [2.516, 4.79, 20.247], [9.242, 1.156, 19.005], [0.692, 0.526, 16.414], [5.175, 6.553, 18.847], [1.862, 0.348, 14.331], [10.483, 3.04, 18.956], [4.97, 3.737, 11.651], [8.734, 2.589, 12.334], [2.596, 8.218, 20.656], [7.841, 6.471, 16.562], [3.728, 7.656, 12.861], [5.178, 9.873, 15.832], [5.841, 1.284, 12.098], [0.138, 9.701, 18.907], [3.93, 4.626, 18.5], [8.696, 1.488, 16.682], [7.789, 4.71, 20.594], [1.203, 8.662, 17.138], [7.916, 6.515, 18.811], [3.477, 1.182, 15.754], [6.466, 5.961, 12.72]]}, "run_times": ["melt and quench of 2 cells with the learned potential PET-MAD, 64 runs (168 atoms): 2,114 to 5,692 s each on 4 vCPUs (AMD EPYC, Intel Xeon).", "r²SCAN relaxation, 128 runs (168 atoms): 595 to 18,327 s each on 16 vCPUs (AMD EPYC, Intel Xeon).", "HSE06 single point, 4 runs (168 atoms): 548 to 1,435 s each on 16 vCPUs (AMD EPYC, Intel Xeon)."]}